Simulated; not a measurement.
{"formula": "C19H31ClN2O", "space_group": "P1", "property": "effective masses", "method": {"name": "r²SCAN+rVV10 without spin–orbit coupling or phonons, as the bare bands' conductivity masses, averaged over each edge's carriers at 300 K", "program": "The DFT code and BoltzTraP2 26.3.1"}, "notes": ["A carrier's mass is the harmonic mean over directions.", "The distance to the next band is the least at one k-point, among the states within 0.1 eV of the edge.", "A density-of-states mass gives the effective density of states at 300 K, and can lie under the conductivity mass where a band isn't parabolic.", "Coordinates of k are in the reciprocal axes of the conventional cell.", "The remaining notes are on the crystal's structure and ground state.", "In a crystal of molecules, the gap in r²SCAN+rVV10 was typically 35 to 45% narrower than by G₀W₀ in our tests."], "values": {"electron_mass_mₑ": 15, "electron_masses_by_direction_mₑ": {"along [111]": 7.4, "at 12° from [1−10]": 21, "at 14° from [11−1]": 45}, "electron_density_of_states_mass_mₑ": 9.5, "effective_density_of_conduction_states_at_300_K_per_cm3": 7.4e+20, "conduction_bottom_at": "zone-boundary point k = (0, 0.5, −0.5)", "distance_to_the_next_conduction_band_eV": 0.11, "hole_mass_mₑ": 24, "hole_masses_by_direction_mₑ": {"at 19° from [1−10]": 14, "at 22° from [111]": 37, "at 7° from [11−1]": 41}, "hole_density_of_states_mass_mₑ": 11, "effective_density_of_valence_states_at_300_K_per_cm3": 8.9e+20, "valence_top_at": "zone-boundary point k = (0.5, −0.5, 0)", "distance_to_the_next_valence_band_eV": 0.16}, "structure": {"cell": {"a": 7.173, "b": 7.176, "c": 9.733, "alpha": 102.44, "beta": 95.29, "gamma": 110.61}, "sites": [["C", "1a", 0, 0, 0], ["C", "1a", 0.0054, 0.4328, 0.2394], ["C", "1a", 0.0811, 0.3316, 0.4657], ["C", "1a", 0.1756, 0.5405, 0.168], ["C", "1a", 0.2785, 0.5222, 0.5251], ["C", "1a", 0.2817, 0.7298, 0.5094], ["C", "1a", 0.3793, 0.6631, 0.2704], ["C", "1a", 0.5161, 0.3695, 0.9314], ["C", "1a", 0.6132, 0.8955, 0.8476], ["C", "1a", 0.65, 0.9535, 0.9963], ["C", "1a", 0.7137, 0.3624, 0.7295], ["C", "1a", 0.7245, 0.415, 0.8906], ["C", "1a", 0.7701, 0.8908, 0.7749], ["C", "1a", 0.843, 0.0057, 0.0738], ["C", "1a", 0.871, 0.059, 0.2353], ["C", "1a", 0.8957, 0.347, 0.5231], ["C", "1a", 0.9096, 0.893, 0.2939], ["C", "1a", 0.919, 0.3932, 0.6856], ["C", "1a", 0.9636, 0.9439, 0.851], ["H", "1a", 0.0253, 0.5522, 0.7353], ["H", "1a", 0.0621, 0.8991, 0.2855], ["H", "1a", 0.0849, 0.9393, 0.7934], ["H", "1a", 0.1126, 0.2051, 0.4942], ["H", "1a", 0.1513, 0.0401, 0.0587], ["H", "1a", 0.1282, 0.6451, 0.1202], ["H", "1a", 0.1752, 0.2539, 0.2765], ["H", "1a", 0.1948, 0.4289, 0.08], ["H", "1a", 0.3069, 0.5391, 0.6401], ["H", "1a", 0.3672, 0.9373, 0.3927], ["H", "1a", 0.401, 0.4868, 0.4819], ["H", "1a", 0.448, 0.5586, 0.2967], ["H", "1a", 0.4165, 0.2083, 0.8816], ["H", "1a", 0.4815, 0.7616, 0.216], ["H", "1a", 0.4448, 0.4666, 0.8949], ["H", "1a", 0.4635, 0.8611, 0.7893], ["H", "1a", 0.5238, 0.3956, 0.047], ["H", "1a", 0.5296, 0.9652, 0.0533], ["H", "1a", 0.6093, 0.2015, 0.682], ["H", "1a", 0.6475, 0.4571, 0.6838], ["H", "1a", 0.7344, 0.0784, 0.2647], ["H", "1a", 0.7428, 0.8479, 0.6586], ["H", "1a", 0.7986, 0.3253, 0.9347], ["H", "1a", 0.7665, 0.2011, 0.4769], ["H", "1a", 0.8207, 0.5783, 0.9375], ["H", "1a", 0.8015, 0.7427, 0.2293], ["H", "1a", 0.8532, 0.4641, 0.4885], ["H", "1a", 0.8625, 0.3577, 0.1639], ["H", "1a", 0.8907, 0.9059, 0.4052], ["H", "1a", 0.9813, 0.2912, 0.7252], ["H", "1a", 0.9839, 0.5432, 0.3259], ["O", "1a", 0.2232, 0.8377, 0.5975], ["N", "1a", 0.0415, 0.2704, 0.3019], ["N", "1a", 0.3625, 0.7959, 0.4002], ["Cl", "1a", 0.4375, 0.1927, 0.2785]], "relaxed_in": "r²SCAN+rVV10", "starting_structure": "a measured one from the Crystallography Open Database"}, "ground_state": {"method": "r²SCAN+rVV10", "program": "dft", "energy_above_hull_meV_per_atom": 109, "magnetic_order": "none"}, "notes_on_the_results": {"on_the_method": {"known_error": "We have no test on crystals of molecules or on bands as narrow as its electrons' and holes', whose masses depend strongly on the functional, and whose real carriers often hop as small polarons."}}, "run_times": {"this_property": ["r²SCAN+rVV10 single point with band energies, 5 runs (54 atoms, 24 k-points): from 8 s (bands at 1 k-point) to 67 s (bands at 320 k-points) on 16 vCPUs (AMD EPYC), summing to 3.6 min.", "BoltzTraP2, band interpolation and Boltzmann transport (54 atoms, 8 bands, 326 irreducible k-points): 5 s on 4 vCPUs (AMD EPYC).", "Together these used 58 vCPU-minutes."]}}